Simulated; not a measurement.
{"formula": "CH7CuN9", "space_group": "C2/c", "property": "band gap and magnetic moments under pressure", "method": {"name": "r²SCAN+rVV10, from cells of slightly less and more volume with the shape and atoms relaxed, at 0 K", "program": "dft", "known_error": "In our tests of r²SCAN on nine mostly stiff crystals without moments, the gap's dE/d ln V was on average 1.0 eV from the measured one and its dE/dP 7 meV per GPa, though a soft crystal's error per GPa can be many times that, and those tests say nothing of a magnet's slopes."}, "notes": ["The remaining notes are on the crystal's structure and ground state.", "r²SCAN makes azides too stable beside N₂. So an azide can seem stable though the real one would release energy by giving off N₂.", "Without a U, the gap in r²SCAN+rVV10 of a compound with moments on an open d shell can be several times too narrow.", "r²SCAN+rVV10 can choose the wrong magnetic order, or give one to a crystal that really has none."], "values": {"gap_slope_with_pressure_meV_per_GPa": -72.4, "gap_slope_with_log_volume_eV": 1.72, "least_direct_gap_slope_with_log_volume_eV": 1.46, "log_moment_slope_with_log_volume": 0.03, "hydrostatic_bulk_modulus_GPa": 23.7}, "structure": {"cell": {"a": 11.586, "b": 5.663, "c": 10.769, "beta": 114.98}, "sites": [["Cu", "4c", 0.25, 0.25, 0], ["C", "4e", 0, 0.7717, 0.25], ["N", "4a", 0, 0, 0], ["N", "8f", 0.0544, 0.4125, 0.3036], ["N", "8f", 0.0913, 0.3629, 0.8392], ["N", "8f", 0.1111, -0.0008, 0.0646], ["N", "8f", 0.2379, 0.4847, 0.6167], ["H", "4e", 0, 0.9619, 0.25], ["H", "8f", 0.1535, 0.3965, 0.5765], ["H", "8f", 0.1949, 0.1415, 0.3715], ["H", "8f", 0.2548, 0.463, 0.2135]], "relaxed_in": "r²SCAN+rVV10", "starting_structure": "a measured one from the Crystallography Open Database"}, "ground_state": {"method": "r²SCAN+rVV10", "program": "dft", "energy_above_hull_meV_per_atom": 209, "band_gap_eV": 1.15, "magnetic_order": "antiferromagnetic"}, "notes_on_the_results": {"notes": ["With 2% less and more volume (steps of 0.02 in ln V), and the shape and atoms relaxed, in the same magnetic order, the pressure changes by +0.51 and −0.44 GPa, which is a bulk modulus of 23.7 GPa. Each 1% of volume changes a by 0.61%, b by 0.25% and c by 0.44%, and the angles too.", "The r²SCAN+rVV10 gap changes by −35 meV when squeezed and by +33 meV when stretched, so dE/d ln V is 1.72 eV and dE/dP is −72.4 meV per GPa.", "The least direct gap changes by −30 meV when squeezed and by +28 meV when stretched, so its dE/d ln V is 1.46 eV and its dE/dP is −61.5 meV per GPa.", "The integral of the spin density's size, which is 0.06 μB per atom, changes by −0.06% when squeezed and by +0.05% when stretched, so d ln m/d ln V is 0.03."]}, "run_times": {"this_property": ["r²SCAN+rVV10 relaxation in a fixed cell, 9 runs (36 atoms, 120 k-points, spin-polarised): from 61 s (4 steps) to 1.8 min (5 steps) on 16 vCPUs (AMD EPYC), summing to 13 min.", "r²SCAN+rVV10 single point with band energies, 3 runs (36 atoms, 120 k-points, bands at 65 k-points, spin-polarised): 32 to 38 s each on 16 vCPUs (AMD EPYC), summing to 1.7 min.", "Together these used 3.8 vCPU-hours."]}}